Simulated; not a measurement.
{"formula": "In7Cl9", "space_group": "Pa-3", "property": "electric field gradients and quadrupole couplings", "method": {"name": "r²SCAN+rVV10", "program": "dft", "known_error": "In our tests on 74 crystals, 83 quadrupole couplings of various elements lay typically 10% from the measured ones, and within 25% four times in five, though small ones can be far off."}, "notes": ["The gradients are for atoms at rest. Vzz is the tensor's principal value of largest size. A coupling is the size of eQVzz/h, for the isotope's tabulated quadrupole moment Q (Stone, IAEA, INDC(NDS)-0833, 2021). A site's number counts its element's sites in the structure's order.", "Spin–orbit coupling is left out, which can move the gradients at and beside In. In our tests it moved some heavy elements' by next to nothing, and Bi's in Bi₂Se₃ by over half.", "The remaining notes are on the crystal's structure and ground state.", "The gap of a halide in r²SCAN+rVV10 is typically 25 to 35% too narrow, by our tests."], "structure": {"cell": {"a": 12.049}, "sites": [["In", "4a", 0, 0, 0], ["In", "24d", 0.0712, 0.1737, 0.6817], ["Cl", "4b", 0.5, 0.5, 0.5], ["Cl", "8c", 0.3332, 0.3332, 0.3332], ["Cl", "24d", 0.0457, 0.5515, 0.3016]], "relaxed_in": "r²SCAN+rVV10", "starting_structure": "a calculated one from the Materials Project"}, "values": {"sites": {"In1": {"Vzz_1e21_V_per_m2": 1.13, "asymmetry": 0.0, "isotope": "115In", "quadrupole_coupling_size_MHz": 21.1, "highest_NQR_line_MHz": 3.52}, "In2": {"Vzz_1e21_V_per_m2": -5.54, "asymmetry": 0.43, "isotope": "115In", "quadrupole_coupling_size_MHz": 103, "highest_NQR_line_MHz": 17.0}, "Cl1": {"Vzz_1e21_V_per_m2": -0.76, "asymmetry": 0.0, "Vzz_axis": "along ⟨111⟩ (towards a neighbouring Cl)", "isotope": "35Cl", "quadrupole_coupling_size_MHz": 1.5, "highest_NQR_line_MHz": 0.749}, "Cl2": {"Vzz_1e21_V_per_m2": -1.84, "asymmetry": 0.0, "Vzz_axis": "along ⟨111⟩", "isotope": "35Cl", "quadrupole_coupling_size_MHz": 3.63, "highest_NQR_line_MHz": 1.82}, "Cl3": {"Vzz_1e21_V_per_m2": 9.51, "asymmetry": 0.11, "Vzz_axis": "towards a neighbouring In", "isotope": "35Cl", "quadrupole_coupling_size_MHz": 18.8, "highest_NQR_line_MHz": 9.41}}}, "ground_state": {"method": "r²SCAN+rVV10", "program": "dft", "energy_above_hull_meV_per_atom": 0, "magnetic_order": "none"}, "notes_on_the_results": {"notes": ["By Löwdin's projections, Cl1's p orbital along the axis of Vzz holds 1.81 electrons, and the two across it 1.81 each on average; Cl2's p orbital along the axis of Vzz holds 1.83 electrons, and the two across it 1.79 each on average; Cl3's p orbital along the axis of Vzz holds 1.69 electrons, and the two across it 1.85 each on average. These counts move charge from anions to cations, so they compare only between sites with like neighbours, and to about 0.03 electron. In our tests an imbalance of under 0.2 electron followed the gradient poorly."]}, "run_times": {"this_property": ["r²SCAN+rVV10 single point with electric field gradients (64 atoms, 3×3×3 k-mesh): 25 s on 16 vCPUs (Intel Xeon).", "r²SCAN+rVV10 single point (64 atoms, 3×3×3 k-mesh): 50 s on 16 vCPUs (Intel Xeon).", "Together these used 20 vCPU-minutes."]}}